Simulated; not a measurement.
{"formula": "Pd12CuAu6", "space_group": "R-3", "property": "electric field gradients and quadrupole couplings", "method": {"name": "r²SCAN", "program": "our DFT code", "known_error": "These runs use our DFT code's usual PAW data, as the ground state did."}, "notes": ["The gradients are for atoms at rest. Vzz is the tensor's principal value of largest size. A coupling is the size of eQVzz/h, for the isotope's tabulated quadrupole moment Q (Stone, IAEA, INDC(NDS)-0833, 2021). A site's number counts its element's sites in the structure's order.", "Spin–orbit coupling is left out, which can move the gradients at and beside Au. In our tests it moved some heavy elements' by next to nothing, and Bi's in Bi₂Se₃ by over half.", "The gradients are those of the magnetic state, whose order, uneven filling of the orbitals or slight distortion can give a site a gradient or an asymmetry that the structure's symmetry forbids. Where it makes a site's atoms differ, the largest is given. An NQR line leaves out the hyperfine field of that order, which would split it."], "caution": "Some of these results are doubtful; see the notes after them.", "structure": {"cell": {"a": 12.242, "c": 6.843}, "sites": [["Pd", "18f", 0.0173, 0.1371, 0.6717], ["Pd", "18f", 0.0754, 0.5626, 0.6644], ["Cu", "3a", 0, 0, 0], ["Au", "18f", 0.034, 0.2796, 0.3373]], "relaxed_in": "r²SCAN", "starting_structure": "a calculated one from the Alexandria database"}, "values": {"sites": {"Pd1": {"Vzz_1e21_V_per_m2": 2.16, "asymmetry": 0.23, "isotope": "105Pd", "quadrupole_coupling_size_MHz": 34.4, "highest_NQR_line_MHz": 10.2}, "Pd2": {"Vzz_1e21_V_per_m2": 1.35, "asymmetry": 0.32, "isotope": "105Pd", "quadrupole_coupling_size_MHz": 21.6, "highest_NQR_line_MHz": 6.34}, "Cu": {"Vzz_1e21_V_per_m2": 0.25, "asymmetry": 0.0, "isotope": "63Cu", "quadrupole_coupling_size_MHz": 1.34, "highest_NQR_line_MHz": 0.668}, "Au": {"Vzz_1e21_V_per_m2": -1.03, "asymmetry": 0.86, "Vzz_axis": "at 68° to its shortest bond (to Pd)", "isotope": "197Au", "quadrupole_coupling_size_MHz": 13.6, "highest_NQR_line_MHz": 7.59}}}, "ground_state": {"method": "r²SCAN", "program": "our DFT code", "energy_above_hull_meV_per_atom": 15, "magnetic_order": "ferromagnetic", "kind_of_order_is_decided_in_this_method": false}, "notes_on_the_results": {"notes": ["By Löwdin's projections in our DFT code, Au's d orbitals hold 9.73 electrons, and dxy + dx²−y² − (dxz + dyz)/2 − dz² is 0.00, with z along the axis of Vzz. These counts move charge from anions to cations, so they compare only between sites with like neighbours, and to about 0.03 electron. A positive imbalance makes Vzz more positive, but uneven p orbitals, which aren't counted, often outweigh it.", "The gradient at Pd1 and Pd2 is what is left of large parts that cancel. In our repeats of gradients over 0.3 × 10²¹ V/m² that passed our other checks, our DFT code's and VASP's sizes differed by over a quarter at 3 of 36 sites of Pd.", "The gradient at Au is less sure than the known error says. Those of linear gold(I) were 11 to 38% too small, and those of square-planar gold(III) up to 1.9 mm/s off, most of all where the measured one is near zero.", "At Pd1, Pd2 and Cu, a coarser mesh of k-points may change the gradient by up to a quarter, or by 0.04 × 10²¹ V/m² where it is small.", "Where the asymmetry is near 1, Vzz's sign and axis say little.", "The remaining notes are on the crystal's structure and ground state.", "The magnetic order is undecided, since the lowest states are too close to rank with confidence. DFT often gives a metal weak moments that the real one lacks, so this one's may not be real."]}, "run_times": {"this_property": ["Our DFT code, r²SCAN single point with electric field gradients (19 atoms, 756 k-points, spin-polarised): 6.6 min on 16 vCPUs (Intel Xeon).", "Our DFT code, r²SCAN single point with electric field gradients on a coarser k-mesh as a check (19 atoms, 320 k-points, spin-polarised): 3.0 min on 16 vCPUs (Intel Xeon).", "Our DFT code, r²SCAN single point (19 atoms, 320 k-points, spin-polarised): 2.4 min on 16 vCPUs (Intel Xeon).", "Together these used 3.2 vCPU-hours."]}}